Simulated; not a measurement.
{"formula": "La3NiGa3Sn2", "space_group": "P-62m", "property": "optical response and colour of a metal", "method": {"name": "r²SCAN", "program": "dft", "known_error": "In our tests on 21 metals, its reflectance near 633 nm missed the measured one by 4 percentage points in the median, but by 19 to 28 in copper, TiN and AuAl₂, and in an earlier test by 38 in VN."}, "notes": ["The spectrum is that of independent particles, without local fields or spin–orbit coupling. The free electrons' damping isn't calculated, but taken as 0.1 eV. The transitions between bands are smeared by 0.1 eV, and their lifetimes, which would smooth peaks and dips, are left out.", "A reflectance is a flat surface's at normal incidence, and the colour is that of its mirror reflection in daylight. They and ε are means over polarisations. The film is free-standing and has that mean ε, and the sunlight is AM1.5G. The sphere is far smaller than the wavelength, and a value for a range is a mean over photon energy. The dip is the lowest clear local minimum from 390 to 750 nm, and its place is only rough.", "r²SCAN misplaces the f levels of La, so the transitions from or to them are unreliable.", "The lowest plasmon is taken as the first energy at which ε₁ rises through zero with an ε₂ under 2, or under 5 if that zero is sharp. The strongest peak of energy loss can lie far higher. Over 8 eV ε₁ often grazes zero, so the plasmon can be many eV wide, and another zero could have counted. Its energy hasn't been tested against measurement."], "structure": {"cell": {"a": 7.545, "c": 4.487}, "sites": [["La", "3f", 0.3757, 0, 0], ["Ni", "1a", 0, 0, 0], ["Ga", "3g", 0.7884, 0, 0.5], ["Sn", "2d", "1/3", "2/3", 0.5]], "relaxed_in": "r²SCAN", "starting_structure": "a calculated one from the Alexandria database"}, "values": {"unscreened_plasma_energy_of_free_electrons_eV": 2.97, "least_unscreened_plasma_energy_over_polarisations_eV": 2.91, "polarisation_of_plasmon_and_onset": "none, as they are those of the mean ε", "lowest_plasmon_eV": 13.0, "interband_onset_eV": null, "reflectance_percent": {"450 nm": 56, "550 nm": 50, "633 nm": 57, "650 nm": 56}, "permittivity_at_633_nm": {"ε1": 0.54, "ε2": 27}, "dip_in_reflectance": {"wavelength_nm": 540, "reflectance_percent": 50}, "interband_ε2": {"0.5 eV": 24, "0.75 eV": 32, "1 eV": 23, "1.25 eV": 27, "1.5 eV": 31, "2 eV": 25, "3 eV": 16, "5 eV": 6.9}, "colour_CIELAB": {"L*": 78, "a*": 5, "b*": -2, "C*": 6}, "sunlight_absorbed_by_an_opaque_piece_percent": 45, "daylight_through_a_10_nm_film_percent": 22, "width_of_hyperbolic_range_eV": 0.0, "absorption_of_a_small_sphere_in_water_um2_per_um3": {"400 to 700 nm": 12, "700 to 1350 nm": 4.2}, "mean_interband_ε2_from_800_to_2500_nm": 28}, "ground_state": {"method": "r²SCAN", "program": "dft", "energy_above_hull_meV_per_atom": 121, "magnetic_order": "none"}, "notes_on_the_results": {"notes": ["The free electrons' plasma energy is 2.97 eV (3.0 across c and 2.9 along c). The mean ε₁ first rises through zero at 0.52 eV, but with an ε₂ of 31 that is too damped to count as a plasmon. The lowest zero that is sharp, or has little loss, is the plasmon at 13.00 eV.", "Up to 8 eV, the mean ε₂ of the transitions between bands has a local peak of 32 at 1.6 eV. It is already over 1 at 0.3 eV, the lowest energy that is looked at, so no onset is given. A clear window, in which it stays under 1 just above the plasmon, is looked for only where the plasmon lies under 5 eV.", "At 633 nm, by axis, ε is −0.66 + 31i across c and 2.9 + 18i along c. Depending on the polarisation, it reflects 61% across c and 49% along c, a contrast of 11 points by the unrounded values.", "The absorption of a small sphere of it in water has no strong, clear peak between 0.5 and 5 eV, but rises to 77 μm² per μm³ by 5 eV. The sphere's plasmon needs ε₁ near −3.5 and a small ε₂.", "From 2.44 eV to 2.99 eV, ε₁ is negative for one polarisation and positive for another, and that is the widest of several such stretches. But to count as hyperbolic it has to be larger in size than ε₂ in both, and no such range is 0.05 eV wide. Within that stretch it comes nearest at 2.78 eV, where ε is −6.0 + 20i across c and 5.8 + 19i along c."]}, "run_times": {"this_property": ["r²SCAN single point with independent-particle optics (9 atoms, 360 k-points, 164 bands, k·p interpolation between the k-points): 4.5 min on 4 vCPUs (Intel Xeon)."]}}